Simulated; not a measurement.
{"formula": "LuBi2O4Br", "space_group": "P4/mmm", "property": "refractive index and optical absorption", "method": {"name": "r²SCAN by independent particles, moved to HSE06's gap, without excitons, local fields, phonons or spin–orbit coupling", "program": "dft", "known_error": "In our tests on 54 crystals with direct gaps over 1.2 eV, it missed the refractive index measured below the gap by 3% on average, while Abbe numbers were about a quarter too high, and absorption near the edge was often only half the measured."}, "notes": ["If p, d or f levels of Bi form a band edge, spin–orbit coupling mixes them, which can brighten a weak or forbidden transition, though not one that parity forbids, and can shrink the spread between polarisations.", "r²SCAN puts lutetium's filled 4f level too high, so it may form the valence top here or mix into it, where a real crystal's doesn't.", "The onsets share the error of HSE06's gap. In our tests on 56 compounds of Tl, Pb or Bi, HSE06 without spin–orbit coupling missed the measured gap by 0.5 eV on average, and was usually too wide.", "The remaining notes are on the crystal's structure and ground state.", "The gap in r²SCAN is typically 20 to 30% too narrow, by our tests.", "With spin–orbit coupling a gap in r²SCAN is usually too narrow, so it needn't be nearer the real one than the gap without."], "caution": "Some of these results are doubtful; see the notes after them.", "structure": {"cell": {"a": 3.848, "c": 9.24}, "sites": [["Lu", "1a", 0, 0, 0], ["Bi", "2h", 0.5, 0.5, 0.2662], ["O", "4i", 0, 0.5, 0.1453], ["Br", "1b", 0, 0, 0.5]], "relaxed_in": "r²SCAN", "starting_structure": "a measured one from the Crystallography Open Database"}, "values": {"refractive_index_at_long_wavelengths": 2.28, "electronic_permittivity": 5.2, "refractive_index_at_589_nm": 2.37, "refractive_index_at_589_nm_by_polarisation": {"across c": 2.4, "along c": 2.32}, "birefringence_at_long_wavelengths": 0.075, "birefringence_at_589_nm": 0.074, "abbe_number": null, "onset_of_direct_absorption_at_1_per_μm_eV": 3.07, "onset_above_band_gap_eV": 0.69, "onset_of_direct_absorption_at_10_per_μm_eV": 4.38, "direct_absorption_at_589_nm_per_μm": 0, "efficiency_of_an_ideal_solar_cell_0.5_μm_thick_by_direct_absorption_percent": 3.4}, "ground_state": {"method": "r²SCAN", "program": "dft", "energy_above_hull_meV_per_atom": 0, "magnetic_order": "none"}, "notes_on_the_results": {"notes": ["Every transition is moved up by 0.64 eV, which makes the least direct gap 2.83 eV, as in HSE06. The band gap in HSE06 is 2.38 eV, and without phonons nothing is absorbed between the two.", "The transition across r²SCAN's least direct gap, at Γ, is weak: its Kane energy 2|p|²/m is 0.96 eV, as a mean over polarisations (0.00 across c and 2.9 along c). The first transition at that point whose mean Kane energy is 1 eV or more lies 0.57 eV higher.", "Some polarisation reaches 1 per μm at 2.86 eV, and at 3.50 eV all of them do, a spread of 0.64 eV. By axis, it is first reached at 3.50 eV across c and 2.86 eV along c.", "Up to 10 eV, the mean ε₂, smoothed, has a peak of 10 at 6.7 eV.", "The mean index rises by 0.0751 from 656 to 486 nm, for an Abbe number of 18.3, which doesn't count, since with phonons the crystal would absorb some of that light across its indirect gap.", "Sunlight (AM1.5G) offers 7.7 mA/cm² above the band gap of 2.38 eV, of which a film 500 nm thick on a mirror, with no reflection at its front, absorbs 1.8 by direct transitions. With only the radiative loss of a perfect absorber with that gap, a film's efficiency would be 3.4%. With so indirect a gap a real film also absorbs with a phonon's help, as silicon does, and could be far more efficient.", "Spin–orbit coupling, which is left out, narrows the least direct gap by 0.22 eV, and may move the onsets by as much."]}, "run_times": {"this_property": ["HSE06 single point with band energies (8 atoms, 72 k-points, bands at 4 k-points): 12 s on 16 vCPUs (AMD EPYC).", "r²SCAN single point with independent-particle optics, 2 runs (8 atoms, 128 k-points): 9 s (1 k-point for the optics, 18 empty bands) and 69 s (34 empty bands) on 4 vCPUs (AMD EPYC).", "Together these used 8.4 vCPU-minutes."]}}